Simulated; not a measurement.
{"formula": "Ag3Bi2SnTe6", "space_group": "C2/m", "property": "Mössbauer parameters", "of": {"nucleus": "119Sn"}, "method": {"name": "r²SCAN+rVV10", "program": "dft", "known_error": "In our tests its isomer shifts missed 27 measured ones by 0.12 mm/s on average, and its splittings were typically a quarter off, and too large for tin(II)."}, "notes": ["The parameters are for atoms at rest. Velocities are for the γ ray of 23.87 keV. The splitting has the sign of eQVzz, for the excited level's tabulated quadrupole moment Q of −132 mb (Stone, IAEA, INDC(NDS)-0833, 2021).", "The isomer shift is against CaSnO₃ or SnO₂, from the density at the nucleus by a straight line that is fitted to the measured shifts of 27 sites. How well it ranks similar crystals hasn't been tested.", "Spin–orbit coupling is left out, which can move the gradients at and beside Bi, Sn and Te. In our tests it moved some heavy elements' by next to nothing, and Bi's in Bi₂Se₃ by over half."], "values": {"sites": {"Sn": {"isomer_shift_mm_per_s": 2.97, "quadrupole_splitting_mm_per_s": -0.07, "Vzz_1e21_V_per_m2": 0.78, "asymmetry": 0.51, "Vzz_axis": "towards a neighbouring Te"}}}, "structure": {"cell": {"a": 18.736, "b": 4.341, "c": 8.581, "beta": 102.31}, "sites": [["Ag", "2a", 0, 0, 0], ["Ag", "4i", 0.3323, 0, 0.6647], ["Bi", "4i", 0.3344, 0, 0.1675], ["Sn", "2c", 0, 0, 0.5], ["Te", "4i", 0.1627, 0, 0.0955], ["Te", "4i", 0.1695, 0, 0.5732], ["Te", "4i", 0.4948, 0, 0.7564]], "relaxed_in": "r²SCAN+rVV10", "starting_structure": "a calculated one from the Alexandria database"}, "ground_state": {"method": "r²SCAN+rVV10", "program": "dft", "energy_above_hull_meV_per_atom": 14, "magnetic_order": "none"}, "notes_on_the_results": {"notes": ["At Sn, a coarser mesh of k-points changes the quadrupole splitting by 0.01 mm/s.", "By Löwdin's projections, Sn's valence shell holds 1.75 s and 2.06 p electrons, of which the p orbital along the axis of Vzz holds 0.68 electrons, and the two across it 0.69 each on average. These counts move charge from anions to cations, so they compare only between sites with like neighbours, and to about 0.03 electron. In our tests an imbalance of under 0.2 electron followed the gradient poorly. In a few test crystals an s electron was worth about +3.6 mm/s of shift, and a p electron −0.4."]}, "run_times": {"this_property": ["r²SCAN+rVV10 single point with electric field gradients, 2 runs (12 atoms): 30 s (288 k-points) and 60 s (648 k-points) on 16 vCPUs (Intel Xeon).", "r²SCAN+rVV10 single point (12 atoms, 288 k-points): 21 s on 16 vCPUs (AMD EPYC).", "Together these used 30 vCPU-minutes."]}}